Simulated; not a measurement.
{"formula": "Ti2Fe3", "space_group": "I4/mmm", "property": "orbital make-up of the electronic states", "method": {"name": "r²SCAN, with Löwdin's projections of the states", "program": "our DFT code", "known_error": "In our tests on 61 crystals, our DFT code and VASP agreed within 0.05 eV on a centre and 1 point on a share nine times in ten, but another choice of orbitals often changes a share by 10 to 60% of itself, and typically moves a centre by 0.1 eV, or by 0.3 for an early metal's d and 0.7 for a metal's p."}, "notes": ["Our DFT code projects the states on free atoms' orbitals, made orthogonal by Löwdin's method, and our own script averages over energy, so counts and shares are approximate.", "A shell's centre is the mean energy of the middle 80% of its filled states, over all its element's atoms, and its marks are the means around their 10% and 90% points. Its count includes its share of the bonds, so a formally empty shell has one too.", "Energies are from the Fermi level, and states are counted down to −12 eV, or −17 for Ti 3d. A shell may have gaps between its marks, so its centre is a mean and needn't be a level. Weight in a distant band can pull a mark far out, and the centre too.", "Densities of states are of both spins, and are converged to about 5%, except beside narrow peaks and in dips. Those at the Fermi level are averaged over about 0.1 eV, so beside a steep edge they take in its tail.", "The rest of the states lies in shells that aren't named, such as most elements' outer s, or in no orbital, as between the atoms. Most metals' empty p shells aren't projected on, so their neighbours' counts and shares take in part of that weight.", "The remaining notes are on the crystal's structure and ground state.", "r²SCAN puts the magnetic metals Cr, Fe and Co too low in energy beside many of their compounds, so one that has been made can seem unstable, most of all where that element is among its competing phases.", "r²SCAN can give a metal moments that are too large, or that the real one lacks, and can choose the wrong order."], "values": {"filled_shells": {"Ti 3d": {"electrons_per_atom": 2.9, "centre_eV": -1.96, "lower_mark_eV": -3.7, "upper_mark_eV": -0.5}, "Fe 3d": {"electrons_per_atom": 6.8, "centre_eV": -2.11, "lower_mark_eV": -3.8, "upper_mark_eV": -0.7}}, "states_at_the_fermi_level_per_eV_per_atom": 0.65, "mean_states_per_eV_per_atom_in_ranges_from_the_fermi_level": {"−1.5 to 0 eV": 1.36, "−0.3 to 0 eV": 0.79, "0 to 0.3 eV": 0.55, "0 to 1.5 eV": 0.73}, "shares_at_the_fermi_level_percent": {"Fe 3d": 53, "Ti 3d": 27, "the rest": 19}, "states_at_the_fermi_level_per_eV_per_atom_of_its_element": {"Ti 3d": 0.44, "Fe 3d": 0.58}}, "structure": {"cell": {"a": 2.97, "c": 14.795}, "sites": [["Ti", "4e", 0, 0, 0.4004], ["Fe", "2a", 0, 0, 0], ["Fe", "4e", 0, 0, 0.2054]], "relaxed_in": "r²SCAN", "starting_structure": "a calculated one from the Open Quantum Materials Database"}, "ground_state": {"method": "r²SCAN", "program": "our DFT code", "energy_above_hull_meV_per_atom": 60, "magnetic_order": "ferrimagnetic"}, "notes_on_the_results": {"notes": ["Within 1.5 eV of the Fermi level the density of states, per eV and atom and averaged over about 0.1 eV, is highest (2.30) at −1.25 eV. Within 1.5 eV of the Fermi level it is lowest (0.35) at +0.45 eV."]}, "run_times": {"this_property": ["Our DFT code, r²SCAN single point with density of states, 2 runs (5 atoms, 22×22×22 k-mesh for the density of states, spin-polarised): 42 s (18×18×18 k-mesh) and 43 s (12×12×12 k-mesh) on 16 vCPUs (AMD EPYC)."]}}